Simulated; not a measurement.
{"formula": "Fe3O4", "space_group": "Imma", "property": "core-level shift in X-ray photoemission", "of": {"line": "Fe 2p", "reference": "LaFePO, in space group 129"}, "method": {"name": "r²SCAN without a U or spin–orbit coupling, with a core electron lifted to the Fermi level on one atom in a supercell of 56 atoms, and the valence electrons relaxed (ΔSCF). Our own script subtracts the reference crystal's result", "program": "VASP 6.6.1", "known_error": "Our only tests on magnets were ten lines of Fe, Co, Ni, NiO, Co₃Sn₂S₂, CuBi₂O₄ and VN (to which r²SCAN gives moments), of which divalent Cu's lay 1.5 eV below the measured one, and the others from 0.7 below to 0.4 above, while in ionic oxides without moments most lines were about 1 eV too high."}, "notes": ["A positive shift is a higher binding energy than the reference's. The initial-state part is from the level's depth in the ground state, and the screening part is positive where the hole is screened less well than in the reference. Satellites, vibrations and surfaces are left out.", "The level's depth is from the crystal's own cell, and the screening part from two runs of the supercell with the same settings, with the hole and without. There the hole's atom is a species of its own, and the others may have softer PAW files.", "The reference was calculated at its structure as relaxed in r²SCAN.", "The remaining notes are on the crystal's structure and ground state.", "In our tests on oxides, the gap in r²SCAN with a U missed measured ones by 0.5 eV on average, and was about as often too wide as too narrow.", "r²SCAN+U can choose the wrong magnetic order, or give one to a crystal that really has none."], "caution": "Some of these results are doubtful; see the notes after them.", "structure": {"cell": {"a": 5.914, "b": 5.979, "c": 8.506}, "sites": [["Fe", "4a", 0, 0, 0], ["Fe", "4c", 0.25, 0.25, 0.25], ["Fe", "4e", 0, 0.25, 0.6309], ["O", "8h", 0, 0.0041, 0.2382], ["O", "8i", 0.2358, 0.25, 0.9982]], "relaxed_in": "r²SCAN+U (U = 2.5 eV on Fe)", "starting_structure": "a calculated one from the Materials Project"}, "values": {"binding_energy_shift_eV": null, "counted_from": "the Fermi level", "reference_counted_from": "the Fermi level"}, "ground_state": {"method": "r²SCAN+U", "program": "our DFT code", "energy_above_hull_meV_per_atom": 0, "magnetic_order": "ferrimagnetic"}, "notes_on_the_results": {"notes": ["With the hole, its atom's moment went from 3.6 to −2.6 μB, which is more than an electron that screens it could do. The electrons have probably ended in another spin state, so these numbers aren't counted as this crystal's values.", "These are the figures that aren't counted. Fe1: 707.48 eV, which is 0.68 higher than in LaFePO: +1.97 from the level's depth in the ground state, and −1.30 from the screening of the hole. Fe2: 707.63 eV, which is 0.83 higher than in LaFePO: +1.70 from the level's depth in the ground state, and −0.87 from the screening of the hole. Fe3: 708.16 eV, which is 1.36 higher than in LaFePO: +2.63 from the level's depth in the ground state, and −1.26 from the screening of the hole. Their mean over the atoms is 707.76 eV, which is 0.96 higher than in LaFePO: +2.10 from the level's depth in the ground state, and −1.14 from the screening of the hole.", "The spins were started in the crystal's ferrimagnetic order, but without its U. The reference, LaFePO, is calculated with no moments allowed, so any shift includes what the moments themselves do. The calculated moment on Fe, if it is real, would split the line into a multiplet. That is left out, since the level is averaged over both spins, so a spectrum's tallest peak may lie elsewhere. The hole changes its atom's valence moment from 3.7 to 2.4 μB at Fe1 and from 3.6 to 2.2 μB at Fe3. A real line then has satellites, and this is the energy of its best screened part.", "Its ground state has a gap, but any that it has in VASP's r²SCAN is too narrow to be told from none on this mesh, so it is treated as a metal."]}, "run_times": {"this_property": ["VASP, r²SCAN ground state with its core levels, 2 runs: 8.2 min (14 atoms, 245 k-points, spin-polarised) and 13 min (8 atoms, 648 k-points) on 16 vCPUs (AMD EPYC).", "VASP, r²SCAN ΔSCF core-level binding energy from a ground state and a core-hole run, 4 runs: from 51 min (64 atoms, 3×3×3 k-mesh) to 3.3 h (56 atoms, 36 k-points, spin-polarised) on 16 vCPUs, summing to 8.8 h.", "Together these used 146 vCPU-hours.", "Its runs, timed or not, include those on its reference."]}}